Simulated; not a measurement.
{"formula": "Sr2TbAlSe5", "space_group": "Cmc2_1", "property": "point defect", "of": {"defect": "Mg on Tb's site"}, "method": {"name": "r²SCAN+rVV10 supercell at one k-point, searched from several starting structures in PBEsol, corrected for its size, and set against HSE06's band edges", "program": "VASP 6.6.1, with our DFT code for the band edges and the permittivity, and pydefect 0.10.1 for the correction", "known_error": "Twenty-four acceptors' levels were 0.26 eV from measured ones on average, and mostly too deep, and localised holes were up to 0.8 eV too deep; formation energies were 0.5 eV off for Schottky and Frenkel pairs, nearly all in halides, and a like calculation of neutral oxygen vacancies was 0.8 eV off."}, "notes": ["Charges from +1 to −1 were calculated, in a supercell of 54 atoms whose images lie 11.0 Å apart. There, at one mean-value k-point, away from Γ, VASP relaxed ten defect structures with PBEsol, and then, with r²SCAN+rVV10, the best at each charge that the defect held. A relaxation stops, often at its first step in the second functional, once it is predicted to gain under 4 meV more in the first or 8 meV in the second, and that gain is counted. One that runs out of steps may have up to 50 meV left. The size correction (after Kumagai and Oba) uses a static permittivity of 12.5 to 13.1 by axis.", "The remaining notes are on the crystal's structure and ground state.", "Tb is calculated as trivalent, with its 4f electrons held in the core, so their moment and levels are left out. Its PAW file is pslibrary's, regenerated with an added f projector that was set by agreement with VASP.", "The gap in r²SCAN+rVV10 is usually too narrow, but the 4f levels that are left out, above all Pr's and Tb's, can really lie inside a wide gap, and make the real one narrower still."], "caution": "Some of these results are doubtful; see the notes after them.", "structure": {"cell": {"a": 4.088, "b": 18.367, "c": 12.823}, "sites": [["Sr", "4a", 0, 0.1168, 0], ["Sr", "4a", 0, 0.1248, 0.3561], ["Tb", "4a", 0, 0.2064, 0.655], ["Al", "4a", 0, 0.4425, 0.2549], ["Se", "4a", 0, 0.0423, 0.6505], ["Se", "4a", 0, 0.2941, 0.0053], ["Se", "4a", 0, 0.3166, 0.3137], ["Se", "4a", 0, 0.356, 0.6761], ["Se", "4a", 0, 0.4975, 0.9148]], "relaxed_in": "r²SCAN+rVV10", "starting_structure": "a calculated one from the Alexandria database"}, "values": {"host_band_gap_eV": 2.46, "stable_charges": [1, 0, -1], "transition_levels": [{"charges": "+1/0", "above_valence_band_eV": null, "below_conduction_band_eV": null}, {"charges": "0/-1", "above_valence_band_eV": 0.47, "below_conduction_band_eV": 1.99, "kind": "hole localised at the defect"}], "formation_energy_with_fermi_level_at_valence_band_top_eV": {"+1": 0.85, "0": 0.97, "-1": 1.44}, "formation_energy_with_fermi_level_in_mid_gap_eV": 0.21, "growth_for_these_energies": {"favours_the_defect": "most", "chemical_potentials_from_elements_at_0_K_eV": {"Mg": -2.82, "Tb": -5.4}, "in_equilibrium_with": ["the phases into which the crystal would decompose, in its place", "solid SrSe from the Materials Project", "solid SrTb₂Se₄ from the Materials Project", "solid MgSe from the Materials Project", "solid Tb₈Se₁₅ from the Materials Project"]}, "unpaired_electrons_outside_4f_shells": {"+1": 0, "0": 1, "-1": 0}, "capture_of_a_carrier": {"charge_before": 0, "captures": "electron", "zero_phonon_line_eV": 1.99, "relaxation_energy_eV": 0.56, "mean_phonon_energy_meV": 19, "huang_rhys_factor": 29.5, "classical_barrier_to_nonradiative_capture_eV": 0.93, "emission_peak_if_radiative_eV": 1.44, "emission_width_at_300_K_eV": 0.41}}, "ground_state": {"method": "r²SCAN+rVV10", "program": "our DFT code", "energy_above_hull_meV_per_atom": 8, "magnetic_order_without_4f_moments": "none"}, "notes_on_the_results": {"notes": ["Aligned by the mean electrostatic potential, HSE06's valence-band top lies 0.30 eV below r²SCAN+rVV10's, and its conduction-band bottom 0.13 eV above r²SCAN+rVV10's, whose gap is 2.03 eV with the supercell's settings. The 4f electrons of Tb are held in the core, so any band edge, level or trapping that they would bring is left out. Unless it is said below, a deep level stays put while those edges move, so its depth changes by that edge's shift.", "The level (+1/0) isn't settled, since if the localised hole comes out too deep, it comes out too near the valence band. The crossing (+1/−1) doesn't depend on that, and lies 0.29 eV above the valence-band top. At the level (0/−1) the hole is localised on a single Se (one with 1 Mg and 4 Sr neighbours). Its energy is taken from the orbital that it empties, in the distorted cell with that orbital filled, since r²SCAN would spread it out, and moves with the valence-band top from r²SCAN to HSE06.", "At a charge of −1, it has 6 Se at 2.65 to 2.94 Å, where Tb had 6 Se at 2.76 to 3.01 Å. At a charge of +1, it has 6 Se at 2.61 to 3.00 Å, where Tb had 6 Se at 2.76 to 3.01 Å, and lies 0.5 Å off the site, and 2 Se atoms have moved 0.8 Å towards the defect's site, and two Se have formed a bond of 2.45 Å. At a charge of 0 the defect has the localised hole. 58% of its orbital is on one Se, with 20% in all on two more Se nearby. The first Se's bond to Mg, of 2.65 Å, lengthens by 0.04 Å, and its 4 bonds to Sr, of 3.06 Å, lengthen by between 0.13 and 0.18 Å.", "These energies put the crystal 8 meV per atom above its competing phases of other formulas, which is within the functional's error, so it is taken as level with them, which narrows the chemical potentials' range or fixes them.", "At a charge of 0 the defect can capture an electron from the conduction-band bottom, which frees 1.99 eV. The atoms then move, by 3.7 amu^½ Å in mass-weighted distance, and give 0.56 eV to phonons, so the emission peaks at 1.44 eV. Of that relaxation, 0.19 eV is the correction for the cell's size, mostly for the ions' polarisation beyond it. The motion and its forces are only those within the cell. By the forces that set off that motion, the phonons' mean energy is 19 meV, and so the Huang–Rhys factor is 29. That makes the band 0.24 eV wide at half its height in the cold, and 0.41 eV at 300 K. The two states' parabolas cross 0.93 eV up, which is the classical barrier to capture without light. Any error in HSE06's gap passes into these energies. Stiff modes rule the phonons' mean energy, so the Huang–Rhys factor is a lower bound. In our tests in GaN, this method's emission peaks were 0.15 to 0.9 eV too low.", "These numbers aren't settled, and are only for information. Counted from the valence-band top, the runs put the level (+1/0) at 0.12 eV.", "With the Fermi level less than 1.02 eV below the conduction-band bottom its energy is below zero, so it would form until it had pushed the Fermi level back.", "The charge 0 is stable by only 0.17 eV, which is within this method's error, so it may not be stable at all. This Mg has no valence electron left to give once the defect's charge is −1, so at +1 the further holes are on the host's atoms. Only the nearest neighbours are listed, so longer bonds may be left out. HSE06 often makes so wide a gap too narrow, by a few tenths of an eV or, in the widest, by over 2 eV, so levels may lie further from one edge or both than is given, and one just inside the true gap may be missed. The edges' error also passes into the formation energies of charged states, and of those with a shallow or localised carrier."]}, "run_times": {"this_property": ["Our DFT code, r²SCAN single point, 2 runs (18 atoms): 32 s (20 k-points) and 84 s (80 k-points) on 4 vCPUs (Intel Xeon).", "Our DFT code, r²SCAN single point with band energies (18 atoms, 20 k-points, bands at 48 k-points): 29 s on 16 vCPUs (Intel Xeon).", "Our DFT code, r²SCAN single point with band energies, 2 runs (18 atoms): 26 s (20 k-points, bands at 9 k-points) and 61 s (81 k-points, bands at 4 k-points) on 4 vCPUs (Intel Xeon).", "Our DFT code, HSE06 single point (18 atoms, 20 k-points): 3.3 min on 16 vCPUs (Intel Xeon).", "Our DFT code, r²SCAN DFPT Γ-point phonons, permittivity and Born charges with their ground state (18 atoms, 40 k-points, 384-point k-mesh for the field's response in a reduced basis): 40 min on 16 vCPUs (Intel Xeon).", "pydefect, finite-size charge corrections, 18 runs: 1 to 5 s each on 4 vCPUs (AMD EPYC), summing to 55 s.", "Its runs, timed or not, include those on the perfect crystal, and any on an element, but not those behind its hull of competing phases."]}}